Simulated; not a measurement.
{"formula": "As2Se3", "space_group": "C2/m", "property": "core-level shift in X-ray photoemission", "of": {"line": "As 3d", "reference": "arsenic, in space group 166"}, "method": {"name": "r²SCAN without spin–orbit coupling, with a core electron taken out of one atom in a supercell of 50 atoms, and the valence electrons relaxed (ΔSCF). Our own script subtracts the reference crystal's result", "program": "VASP 6.6.1, with our DFT code and pydefect 0.10.1 for a charged supercell's images", "known_error": "In our tests on 31 lines of mostly covalent crystals with a gap and no oxygen or halogen, it missed the measured shifts by 0.3 eV on average, usually too high, and by about 0.9 in diamond, AlN and ZnS, while in ionic oxides most shifts were about 1 eV too high."}, "notes": ["The hole leaves the supercell charged. The screening part includes a correction of +0.11 eV for its periodic images, with the electrons' permittivity of 10.7 to 22.6 that our DFT code gives in r²SCAN.", "Counted from the valence band's top, as the known error's measurements of such crystals are too, a shift tells as much of that top as of the atom's charge. Counted from the Fermi level, as most spectra are, the line would lie higher by up to that top's real distance from the conduction band. The top is r²SCAN's, whose error differs between kinds of state, so a small shift between two crystals with unlike tops may be the functional's.", "The sites of As are numbered as the structure lists them, and a value without a site is the mean over its atoms.", "A positive shift is a higher binding energy than the reference's. The initial-state part is from the level's depth in the ground state, and the screening part is positive where the hole is screened less well than in the reference. Satellites, vibrations and surfaces are left out.", "The level's depth is from the crystal's own cell, and the screening part from two runs of the supercell with the same settings, with the hole and without. There the hole's atom is a species of its own, and the others may have softer PAW files.", "The reference was calculated at its measured structure.", "The remaining notes are on the crystal's structure and ground state.", "The measured crystal that matches it was made under high pressure, and may be only metastable at normal pressure.", "A real form can lie above another if it is made at high pressure or temperature. DFT can also misrank two forms, as r²SCAN puts rutile above anatase, and hcp Co above bcc."], "caution": "Some of these results are doubtful; see the notes after them.", "values": {"binding_energy_from_the_valence_band_top_eV": 41.73, "binding_energy_shift_eV": 0.03, "initial_state_part_eV": -0.12, "screening_part_eV": 0.16, "binding_energy_from_the_valence_band_top_by_site_eV": {"As1": 41.8, "As2": 41.66}, "binding_energy_shift_by_site_eV": {"As1": 0.1, "As2": -0.04}, "initial_state_part_by_site_eV": {"As1": -0.07, "As2": -0.17}, "screening_part_by_site_eV": {"As1": 0.18, "As2": 0.14}, "counted_from": "the valence band's top", "reference_counted_from": "the Fermi level"}, "structure": {"cell": {"a": 13.679, "b": 3.734, "c": 9.503, "beta": 94.74}, "sites": [["As", "4i", 0.1154, 0, 0.4328], ["As", "4i", 0.2955, 0, 0.8623], ["Se", "4i", 0.1309, 0, 0.9661], ["Se", "4i", 0.2728, 0, 0.3346], ["Se", "4i", 0.4665, 0, 0.7111]], "relaxed_in": "r²SCAN+rVV10", "starting_structure": "a measured one from the Crystallography Open Database"}, "ground_state": {"method": "r²SCAN+rVV10", "program": "our DFT code", "energy_above_hull_meV_per_atom": 14, "magnetic_order": "none"}, "notes_on_the_results": {"notes": ["In the supercell of the reference, arsenic, the hole raises the Fermi level by 0.2 eV, so these energies may all be too low by up to that much.", "The remaining notes are on the crystal's structure and ground state.", "The crystal lies 14 meV per atom above another structure of this formula, a measured one (COD 9011471) in space group P2_1/c, whose strongest bonds, judged by their lengths, form layers.", "At its size, the gap in r²SCAN+rVV10 is typically 20 to 40% too narrow, by our tests, and can be under half the real one."]}, "run_times": {"this_property": ["Our DFT code, r²SCAN DFPT permittivity and Born charges with their ground state (10 atoms, 144 k-points, further k-points of its own for the field's response): 85 s on 16 vCPUs (AMD EPYC).", "pydefect, image-charge correction: 2 s on 4 vCPUs (AMD EPYC).", "Its runs, timed or not, include those on its reference."]}}